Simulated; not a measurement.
{"formula": "RbTb(SeO4)2", "space_group": "P-3", "property": "relaxed structure and formation energy", "method": {"name": "r²SCAN", "program": "our DFT code", "known_error": "On compounds of trivalent lanthanides with 4f in the core in our tests, it missed measured volumes by 1.5% and five formation enthalpies by 0.1 eV per atom on average. Its competing phases and elements may have used any of our builds. Put on one zero, their energies agreed within 0.13 meV per atom in nine of ten, but about one magnetic run in fifty ended in another state."}, "notes": ["A learned potential took the relaxation's first steps, and DFT finished it. No distortion of lower symmetry was looked for, except any that an order of spins or orbitals brings, so the crystal may be unstable against one.", "The hull is built from a list of measured and predicted phases of these elements, in the same method. Most of those were relaxed by a learned potential and then loosely by DFT, which in a few left the potential's cell as it was.", "A label such as O1 counts that element's sites, in the structure's order.", "Our list of phases has no other structure of this formula, so none was compared.", "Tb is calculated as trivalent, with its 4f electrons held in the core, so their moment and levels are left out. Its PAW file is pslibrary's, regenerated with an added f projector that was set by agreement with VASP.", "Holding 4f in the core leaves false steps in formation energy from one lanthanide to the next. In our tests against measurement, and relative to La₂O₃, the sesquioxides in plain r²SCAN are bound too weakly by 0.4 eV for each Pr, 0.25 for Nd and 0.1 for Sm, and too strongly by up to 0.1 for Tb to Er and 0.2 for Tm. Gd's and Lu's, with 4f in the valence, are 0.15 and 0.2 too weak on that scale. The steps are smaller in alloys. The energy above the hull mostly cancels these steps. A frozen 4f shell overstates the lanthanides' contraction. In our r²SCAN tests against measured cells, insulators' volumes were typically 2% too large with Pr or Nd and 1 to 2% too small with Dy to Tm, against 0.5% too large with Y, La or Lu. Tb's filled 4f level can really lie above the anions' bands, and narrow the gap greatly. Tb₂O₃'s measured optical gap is 3.8 eV (quoted by Gillen et al., arXiv:1208.0503), while in our test HSE06 gave 5.1 with Tb's 4f shell frozen.", "The gap in r²SCAN is usually too narrow, unless a real 4f level lies inside it."], "values": {"formation_energy_eV_per_atom": -1.69, "energy_above_hull_meV_per_atom": 0, "band_gap_eV": 4.88, "gap_is_direct": true, "least_direct_gap_eV": 4.88, "density_g_per_cm3": 4.09, "volume_Å3_per_atom": 17.94, "magnetic_order_without_4f_moments": "none", "dimensions_of_bonding": 3, "is_polar": false, "nearest_neighbours_Å": {"Se–O": 1.61, "Tb–O": 2.25, "Rb–O": 3.19}, "neighbours": {"Rb": "12 O (6 at 3.19 and 6 at 3.33 Å) [distorted RbO₁₂ cuboctahedron]", "Tb": "6 O at 2.25 Å [TbO₆ octahedron, angles 85 to 95°]", "Se": "4 O (1 at 1.61 and 3 at 1.65 Å) [SeO₄ tetrahedron]", "O1": "1 Se at 1.61 Å and 3 Rb at 3.19 Å", "O2": "1 Se at 1.65 Å, 1 Tb at 2.25 Å and 1 Rb at 3.33 Å"}, "lowest_mixture_of_other_formulas": [{"formula": "Tb2(SeO4)3", "space_group": "R-3c", "share_of_atoms": 0.708, "formation_energy_eV_per_atom": -1.725, "structure_is_by_analogy": true}, {"formula": "Rb2SeO4", "space_group": "Pnma", "share_of_atoms": 0.292, "formation_energy_eV_per_atom": -1.547, "structure_is_from": "the Materials Project"}], "energy_above_that_mixture_meV_per_atom": -17}, "structure": {"cell": {"a": 5.425, "c": 8.448}, "sites": [["Rb", "1a", 0, 0, 0], ["Tb", "1b", 0, 0, 0.5], ["Se", "2d", "1/3", "2/3", 0.265], ["O", "2d", "1/3", "2/3", 0.0741], ["O", "6g", 0.0803, 0.3583, 0.3342]], "relaxed_in": "r²SCAN", "before_relaxation": {"source": "a calculated one from the Alexandria database", "space_group": "P-3", "cell": {"a": 5.549, "c": 8.716}, "sites": [["Rb", "1a", 0, 0, 0], ["Tb", "1b", 0, 0, 0.5], ["Se", "2d", "1/3", "2/3", 0.2713], ["O", "2d", "1/3", "2/3", 0.0828], ["O", "6g", 0.09, 0.3553, 0.3385]]}}, "notes_on_the_results": {"notes": ["Through its 6 O, Tb shares corners with 6 Se. Through its 4 O, Se shares corners with 3 Tb. That count leaves out Rb.", "The formation energy is relative to bcc Rb, hcp Tb (taken without spin, though weak 5d moments would lower that metal by about 20 meV per atom in r²SCAN with 4f frozen), trigonal Se and O₂ molecules.", "The relaxed crystal is itself among the listed phases, one from Alexandria.", "No moments survive from a start with parallel spins.", "The band gap is direct, at Γ."]}, "run_times": {"relaxation_and_ground_state": ["The learned potential PET-OMat, first guess at the structure, which DFT may not use (12 atoms): 13 s on 4 vCPUs (AMD EPYC).", "Our DFT code, r²SCAN single point, 2 runs (12 atoms): 8 s (48 k-points, spin-polarised) and 12 s (192 k-points) on 4 vCPUs (Intel Xeon).", "Our DFT code, r²SCAN relaxation (12 atoms, 48 k-points, 7 steps): 14 s on 4 vCPUs (Intel Xeon).", "Our DFT code, r²SCAN single point with band energies, 2 runs (12 atoms, 48 k-points): 11 s (bands at 32 k-points) and 13 s (bands at 52 k-points) on 4 vCPUs (Intel Xeon).", "Together these used 4.7 vCPU-minutes."]}}